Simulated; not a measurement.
{"case": "In in place of Si at the interface of TiSi(101) on Si(001)", "method": "The results below are calculated by density functional theory, and not measured. Each follows the name of its functional. The learned potential PET-MAD relaxed 197 starting structures. From its lowest, undistorted sites and displacements of the best, r²SCAN in our DFT code (PAW, 500 eV, Gaussian smearing of 0.1 eV) relaxed 23 to 0.02 eV/Å on a shifted 3×3 k-mesh, and gave the listed sites' values on 6×6. The slab has a dipole correction. Its two ends are held, at the distance that PET-MAD's relaxation or else the clean cell gave, unless r²SCAN's stress across it was over 0.3 GPa and so reset that. HSE06, also in our DFT code, ran on the whole cell at r²SCAN's structures. Its value is its difference from r²SCAN on 4×4, added to r²SCAN's. Taking that on 3×3 instead moves the energies and shifts that are given by up to 0.01 eV. For 5 of HSE06's sites our DFT code warned that a state with a gap or unpaired electrons might lie lower, which wasn't pursued. Band edges are the bulk crystal's in the same functional, placed in the cell by the potential at its atoms. For the lower density, only each region's lowest site, and any undistorted rival of a distorted one, were relaxed again by r²SCAN in a wider cell, with spin where they had it and values on 3×3. The meshes leave a change of under about 0.03 eV between the densities unresolved. A site has spin only where a moment is given. Nothing has spin–orbit coupling.", "check_against_measurements": "This method failed its check against measurements: r²SCAN missed 14 segregation and partition energies at silicides and germanides by 0.46 eV (root mean square), against 0.28 eV for guessing zero, though nearly all of those rest on one study each and about half weren't at equilibrium. Its shifts at the lowest site missed 22 measured changes in the effective barrier, mostly at unknown densities of dopant, by 0.26 eV, against 0.29 eV for guessing no change, and had the right sign for only 11 of the 15 that were 0.1 eV or more. No measurement tested the segregation energy from the semiconductor's interior, which site is lowest, the barriers themselves, or any value in HSE06 or at the lower density.", "numerical_checks": "In 24 cases at contacts, r²SCAN single points in VASP came within 0.08 eV of our DFT code's for one segregation energy each and any shift, and a finer k-mesh moved those by up to 0.04 eV. A longer search found no lower site for that energy but for a form of Se in Si that only a dense sheet can take. A slab thinner by a fifth moved four dopants' energies at one contact by up to 0.07 eV from the semiconductor's interior and 0.13 eV from the metal's.", "limits": "This is one ordered interface at 0 K, with one dopant atom in each cell. It has no steps, dislocations, vacancies, clusters or second phases, which can dominate a real sample, and nothing tests whether so much of the dopant would dissolve.", "interface": "Calculated figures here are r²SCAN's, unless another method is named. TiSi (FeB type, space group Pnma, with a = 6.51, b = 3.63 and c = 4.99 Å before straining) is laid with its (101) face on Si(001), and its [0 1 0] direction along the semiconductor's [1 −1 0]. The semiconductor has r²SCAN's own lattice, and the contact is strained to fit it, by +6.0% along that direction and −6.1% across it. This orientation was picked because it fits a small cell, and needn't be the one in which a real film grows. The Si ends in a plane of 4 Si, with 2 bonds between those atoms. The next plane has 4 Si and 2 Ti, and the one over it 4 Si and 2 Ti. The bonds from the semiconductor to the contact, up to 1.2 times the sum of the covalent radii, are 8 Si–Ti of 2.70 to 2.83 Å and 2 Si–Si of 2.55 Å. The slab has 30 Å of the semiconductor under 13 Å of the contact. The contact's far face is held on the strained crystal's sites, and is bare. Hydrogen closes every bond of the semiconductor's far face. The learned potential PET-MAD searched over where each crystal ends and how the two lie, with single atoms of Ti and Si added or removed, and r²SCAN relaxed 10 of its lowest structures. The lowest of those was taken. Short anneals with that potential then found no lower arrangement of the same atoms. The search may have missed a lower structure, and kept only abrupt ones, so any mixing or further reaction of the two crystals is left out. The structure wasn't compared with a measured one.", "definitions": "The segregation energy is that of the cell with In on the lowest site found at the interface, less that with it on the lowest found in one side's interior, both in place of Si. It is negative where the dopant prefers the interface, which reaches from about 3.6 Å under the boundary to 4.0 Å over it. The boundary is the height at which Si, below, meets TiSi. The energies in sites count from that lowest site at the interface. Every cell is neutral and has one dopant, so in an interior too the dopants form a sheet. Its carriers can pass to the other side, 1 to 2 nm away, so that reference isn't a bulk crystal's at a set Fermi level. The shift is the doped cell's barrier for electrons less the clean cell's, from the electrostatic potential at the deep atoms of each side, so that it includes any band bending in the first 1 to 2 nm. The barrier for holes changes by as much the other way. A barrier lies between the Fermi level and a band edge of bulk Si, and is negative where the Fermi level is in that band. In was also tried in place of Ti or as an interstitial, with DFT only where the potential put that near the lowest. Sites that replace different atoms are compared at the chemical potentials that the crystals Si and TiSi set.", "dopant_density_in_1e14_per_cm2": 1.69, "segregation_energy_eV": {"from the interior of Si": {"r2SCAN": -1.04, "HSE06": -1.25}, "from the interior of TiSi": {"r2SCAN": -1.69, "HSE06": -1.8}}, "electron_barrier_shift_eV": {"r2SCAN": 0.02, "HSE06": 0.03}, "lowest_site_at_the_interface": {"relaxed_in": "r2SCAN", "place": "the first atomic layer of TiSi", "sort": "in place of Si", "height_over_the_boundary_A": 0.1, "neighbours": "4 Si at 2.59 to 3.00 Å and 4 Ti at 2.81 to 3.23 Å", "replaces_atom": 106, "moved_off_that_site_A": 0.4}, "partition_energy_eV": {"inside TiSi less inside Si": {"r2SCAN": 0.65, "HSE06": 0.55}}, "barriers_eV": {"r2SCAN": {"clean": {"for electrons": 0.44, "for holes": 0.34}, "doped": {"for electrons": 0.46, "for holes": 0.32}}, "HSE06": {"clean": {"for electrons": 0.6, "for holes": 0.56}, "doped": {"for electrons": 0.63, "for holes": 0.53}}}, "at_a_lower_density_in_r2SCAN": {"dopant_density_in_1e14_per_cm2": 0.84, "segregation_energy_eV": {"from the interior of Si": -1.11, "from the interior of TiSi": -1.71}, "electron_barrier_shift_eV": 0.01, "neighbours_at_the_interface": "4 Si at 2.61 to 3.10 Å and 4 Ti at 2.80 to 3.23 Å"}, "sites": [{"relaxed_in": "r2SCAN", "place": "the interior of Si", "sort": "in place of Si", "height_over_the_boundary_A": -15.6, "neighbours": "4 Si at 2.52 to 2.54 Å", "replaces_atom": 44, "counts_as_the_interface": false, "energy_eV": {"r2SCAN": 1.04, "HSE06": 1.25}, "raises_the_upper_ends_levels_against_the_lowers_by_eV": {"r2SCAN": -0.16}}, {"relaxed_in": "r2SCAN", "place": "the seventh atomic layer of Si", "sort": "in place of Si", "height_over_the_boundary_A": -8.8, "neighbours": "4 Si at 2.52 to 2.54 Å", "replaces_atom": 49, "counts_as_the_interface": false, "energy_eV": {"r2SCAN": 1.0}, "raises_the_upper_ends_levels_against_the_lowers_by_eV": {"r2SCAN": -0.17}}, {"relaxed_in": "r2SCAN", "place": "the third atomic layer of Si", "sort": "in place of Si", "height_over_the_boundary_A": -3.3, "neighbours": "4 Si at 2.50 to 2.53 Å", "replaces_atom": 80, "counts_as_the_interface": true, "energy_eV": {"r2SCAN": 0.76, "HSE06": 0.89}, "electron_barrier_shift_eV": {"r2SCAN": 0.22, "HSE06": 0.34}}, {"relaxed_in": "r2SCAN", "place": "the second atomic layer of Si", "sort": "in place of Si", "height_over_the_boundary_A": -2.0, "neighbours": "4 Si at 2.49 to 2.65 Å", "replaces_atom": 81, "counts_as_the_interface": true, "energy_eV": {"r2SCAN": 0.39}, "electron_barrier_shift_eV": {"r2SCAN": 0.08}}, {"relaxed_in": "r2SCAN", "place": "the first atomic layer of Si", "sort": "in place of Si", "height_over_the_boundary_A": -1.0, "neighbours": "4 Si at 2.57 to 2.87 Å and 2 Ti at 2.84 Å", "replaces_atom": 82, "counts_as_the_interface": true, "energy_eV": {"r2SCAN": 0.09, "HSE06": 0.16}, "electron_barrier_shift_eV": {"r2SCAN": 0.0, "HSE06": 0.0}}, {"relaxed_in": "r2SCAN", "place": "the first atomic layer of Si", "sort": "in place of Si", "height_over_the_boundary_A": -0.8, "neighbours": "6 Si at 2.58 to 2.88 Å and 1 Ti at 3.05 Å", "replaces_atom": 88, "counts_as_the_interface": true, "energy_eV": {"r2SCAN": 0.33}, "electron_barrier_shift_eV": {"r2SCAN": 0.0}}, {"relaxed_in": "r2SCAN", "place": "the first atomic layer of TiSi", "sort": "in place of Si", "height_over_the_boundary_A": 0.1, "neighbours": "4 Si at 2.59 to 3.00 Å and 4 Ti at 2.81 to 3.23 Å", "replaces_atom": 106, "moved_off_that_site_A": 0.4, "counts_as_the_interface": true, "energy_eV": {"r2SCAN": 0.0, "HSE06": 0.0}, "electron_barrier_shift_eV": {"r2SCAN": 0.02, "HSE06": 0.03}}, {"relaxed_in": "r2SCAN", "place": "the interior of TiSi", "sort": "in place of Si", "height_over_the_boundary_A": 8.5, "neighbours": "2 Si at 2.59 Å and 7 Ti at 2.66 to 2.93 Å", "replaces_atom": 132, "counts_as_the_interface": false, "energy_eV": {"r2SCAN": 1.69, "HSE06": 1.8}}, {"relaxed_in": "r2SCAN", "place": "the interior of TiSi", "sort": "in place of Si", "height_over_the_boundary_A": 8.8, "neighbours": "2 Si at 2.58 Å and 7 Ti at 2.59 to 2.82 Å", "replaces_atom": 133, "counts_as_the_interface": false, "energy_eV": {"r2SCAN": 1.76}}], "change_in_an_electrons_potential_energy": {"about": "In r²SCAN, with the dopant on that lowest site: the median over the other atoms in slices of 4 Å, against the deep atoms of Si.", "height_over_the_boundary_A": [-30, -27, -22, -18, -14, -10, -6, -2, 2, 6, 10, 13], "eV": [0.0, 0.0, 0.0, 0.0, 0.0, 0.0, 0.0, -0.02, 0.05, -0.01, -0.02, -0.02]}, "structures": {"about": "Cartesian positions in Å, both relaxed in r²SCAN. The doped one has the lowest site at the interface, and began from PET-MAD's relaxed structure. Atoms count from 1.", "cell": [[7.6993, 0.0, 0.0], [0.0, 7.6993, 0.0], [0.0, 0.0, 58.937]], "boundary_z": 38.38, "held_atoms": [1, 2, 9, 10, 17, 18, 25, 26, 33, 34, 35, 36, 37, 38, 39, 40, 143, 144, 146, 147, 148, 149, 154, 155, 157, 158, 159, 160], "clean": ["Si 3.558 3.859 7.873", "Si 3.905 5.785 9.158", "Si 5.826 1.935 10.518", "Si 5.789 3.859 11.877", "Si 0.015 0.010 13.238", "Si 0.017 1.935 14.599", "Si 1.942 5.784 15.960", "Si 1.942 0.009 17.321", "Si 3.558 0.010 7.871", "Si 3.905 1.934 9.159", "Si 5.826 5.784 10.518", "Si 5.789 0.010 11.878", "Si 0.015 3.859 13.238", "Si 0.017 5.784 14.599", "Si 1.942 1.934 15.960", "Si 1.942 3.859 17.322", "Si 7.407 3.860 7.876", "Si 0.057 5.785 9.161", "Si 1.977 1.935 10.519", "Si 1.940 3.860 11.879", "Si 3.865 0.010 13.239", "Si 3.867 1.935 14.600", "Si 5.792 5.784 15.960", "Si 5.792 0.009 17.321", "Si 7.407 0.011 7.877", "Si 0.057 1.935 9.160", "Si 1.977 5.784 10.519", "Si 1.940 0.010 11.879", "Si 3.865 3.859 13.239", "Si 3.867 5.784 14.600", "Si 5.792 1.934 15.960", "Si 5.792 3.859 17.322", "H 2.086 3.859 7.664", "H 4.129 3.859 6.501", "H 2.086 0.010 7.659", "H 4.132 0.010 6.502", "H 0.270 3.860 6.501", "H 5.933 3.861 7.679", "H 5.932 0.012 7.684", "H 0.266 0.010 6.500", "Si 3.867 3.859 18.683", "Si 3.867 5.784 20.044", "Si 5.792 1.933 21.404", "Si 5.792 3.858 22.764", "Si 0.018 0.009 24.129", "Si 0.018 1.936 25.489", "Si 1.943 5.779 26.847", "Si 1.943 0.006 28.202", "Si 3.868 3.860 29.581", "Si 3.867 0.009 18.682", "Si 3.867 1.933 20.043", "Si 5.792 5.784 21.405", "Si 5.792 0.009 22.767", "Si 0.018 3.857 24.124", "Si 0.018 5.780 25.487", "Si 1.943 1.936 26.850", "Si 1.943 3.859 28.217", "Si 3.868 0.005 29.560", "Si 0.018 3.859 18.683", "Si 0.018 5.784 20.044", "Si 1.942 1.933 21.404", "Si 1.942 3.858 22.764", "Si 3.867 0.009 24.129", "Si 3.867 1.936 25.489", "Si 5.792 5.779 26.847", "Si 5.792 0.006 28.202", "Si 0.018 3.860 29.581", "Si 0.018 0.009 18.682", "Si 0.018 1.933 20.043", "Si 1.942 5.784 21.405", "Si 1.942 0.009 22.767", "Si 3.867 3.857 24.124", "Si 3.867 5.780 25.487", "Si 5.792 1.936 26.850", "Si 5.792 3.859 28.217", "Si 0.018 0.005 29.560", "Si 3.868 5.793 30.936", "Si 5.792 1.918 32.286", "Si 5.792 3.852 33.621", "Si 0.018 0.026 35.060", "Si 0.018 1.956 36.416", "Si 1.943 4.908 37.554", "Si 3.868 1.921 30.927", "Si 5.792 5.797 32.298", "Si 5.792 0.013 33.684", "Si 0.018 3.820 34.972", "Si 0.018 5.747 36.340", "Si 1.943 2.476 37.736", "Si 0.018 5.793 30.936", "Si 1.943 1.918 32.286", "Si 1.943 3.851 33.621", "Si 3.868 0.026 35.060", "Si 3.868 1.956 36.416", "Si 5.793 4.908 37.555", "Si 0.018 1.921 30.927", "Si 1.943 5.797 32.299", "Si 1.943 0.013 33.684", "Si 3.868 3.820 34.972", "Si 3.868 5.747 36.341", "Si 5.792 2.475 37.736", "Ti 0.018 6.099 39.031", "Ti 1.943 6.933 41.613", "Ti 1.943 2.291 40.561", "Si 0.018 0.567 40.462", "Si 1.943 4.845 40.227", "Si 1.943 0.226 38.945", "Si 0.018 3.559 39.370", "Ti 0.018 1.436 42.909", "Ti 1.943 5.262 44.535", "Ti 0.018 4.492 41.888", "Si 0.018 3.557 44.438", "Si 1.943 0.146 44.112", "Si 1.943 3.149 42.990", "Si 0.018 6.550 43.343", "Ti 3.868 6.099 39.031", "Ti 5.792 6.933 41.613", "Ti 5.793 2.291 40.560", "Si 3.868 0.567 40.462", "Si 5.793 4.845 40.227", "Si 5.792 0.225 38.945", "Si 3.868 3.559 39.371", "Ti 3.868 1.436 42.909", "Ti 5.793 5.262 44.535", "Ti 3.867 4.492 41.888", "Si 3.868 3.557 44.438", "Si 5.793 0.146 44.111", "Si 5.793 3.149 42.990", "Si 3.868 6.550 43.343", "Ti 1.943 2.208 45.552", "Ti 0.018 4.408 46.861", "Ti 0.018 7.451 45.845", "Si 1.943 6.110 46.969", "Si 0.018 1.820 47.286", "Ti 5.792 2.208 45.552", "Ti 3.868 4.408 46.861", "Ti 3.868 7.451 45.845", "Si 5.793 6.110 46.969", "Si 3.868 1.820 47.286", "Ti 1.943 5.149 49.510", "Ti 1.943 0.538 48.501", "Si 0.018 6.525 48.433", "Si 1.943 3.115 48.041", "Ti 0.018 7.388 50.852", "Ti 1.943 3.520 52.437", "Ti 0.018 2.761 49.760", "Si 0.018 1.816 52.369", "Si 1.943 6.098 52.033", "Si 1.943 1.393 50.919", "Si 0.018 4.810 51.255", "Ti 5.793 5.149 49.510", "Ti 5.793 0.538 48.501", "Si 3.868 6.525 48.433", "Si 5.793 3.115 48.040", "Ti 3.868 7.388 50.852", "Ti 5.793 3.520 52.437", "Ti 3.868 2.761 49.760", "Si 3.868 1.816 52.369", "Si 5.793 6.098 52.033", "Si 5.793 1.393 50.919", "Si 3.868 4.810 51.255"], "doped": ["Si 3.558 3.859 7.789", "Si 3.905 5.785 9.075", "Si 5.826 1.936 10.436", "Si 5.789 3.862 11.797", "Si 0.015 0.014 13.159", "Si 0.018 1.940 14.521", "Si 1.943 5.790 15.883", "Si 1.943 0.017 17.245", "Si 3.558 0.010 7.788", "Si 3.905 1.934 9.075", "Si 5.826 5.786 10.436", "Si 5.789 0.012 11.797", "Si 0.015 3.863 13.159", "Si 0.018 5.789 14.521", "Si 1.943 1.941 15.884", "Si 1.943 3.867 17.246", "Si 7.407 3.860 7.792", "Si 0.057 5.785 9.077", "Si 1.977 1.937 10.437", "Si 1.940 3.862 11.798", "Si 3.865 0.014 13.160", "Si 3.868 1.940 14.522", "Si 5.792 5.790 15.884", "Si 5.792 0.017 17.246", "Si 7.407 0.011 7.793", "Si 0.057 1.935 9.077", "Si 1.977 5.786 10.437", "Si 1.940 0.012 11.798", "Si 3.865 3.863 13.159", "Si 3.868 5.789 14.522", "Si 5.792 1.941 15.884", "Si 5.792 3.867 17.247", "H 2.086 3.859 7.581", "H 4.129 3.859 6.418", "H 2.086 0.010 7.575", "H 4.132 0.010 6.418", "H 0.270 3.860 6.417", "H 5.933 3.861 7.596", "H 5.932 0.012 7.601", "H 0.266 0.010 6.416", "Si 3.867 3.868 18.609", "Si 3.867 5.794 19.971", "Si 5.792 1.945 21.333", "Si 5.793 3.871 22.693", "Si 0.018 0.024 24.061", "Si 0.018 1.952 25.421", "Si 1.943 5.797 26.781", "Si 1.943 0.027 28.134", "Si 3.867 3.880 29.521", "Si 3.867 0.019 18.608", "Si 3.867 1.943 19.971", "Si 5.792 5.797 21.333", "Si 5.793 0.022 22.698", "Si 0.018 3.873 24.055", "Si 0.018 5.796 25.420", "Si 1.943 1.957 26.783", "Si 1.943 3.878 28.154", "Si 3.865 0.028 29.495", "Si 0.018 3.868 18.609", "Si 0.018 5.794 19.971", "Si 1.943 1.945 21.334", "Si 1.943 3.871 22.694", "Si 3.868 0.024 24.061", "Si 3.869 1.952 25.421", "Si 5.793 5.796 26.784", "Si 5.793 0.026 28.139", "Si 0.020 3.880 29.521", "Si 0.018 0.019 18.608", "Si 0.018 1.943 19.971", "Si 1.943 5.797 21.334", "Si 1.943 0.022 22.698", "Si 3.868 3.873 24.055", "Si 3.869 5.796 25.420", "Si 5.793 1.955 26.785", "Si 5.793 3.877 28.156", "Si 0.022 0.028 29.495", "Si 3.865 5.818 30.872", "Si 5.793 1.942 32.224", "Si 5.793 3.887 33.542", "Si 0.018 0.050 35.015", "Si 0.013 2.002 36.353", "Si 1.944 5.070 37.534", "Si 3.865 1.941 30.868", "Si 5.793 5.833 32.229", "Si 5.793 0.042 33.631", "Si 0.003 3.856 34.904", "Si -0.003 5.765 36.301", "Si 1.944 2.658 37.649", "Si 0.022 5.818 30.873", "Si 1.944 1.938 32.235", "Si 1.944 3.874 33.570", "Si 3.870 0.050 35.015", "Si 3.876 2.002 36.353", "Si 5.794 4.878 37.543", "Si 0.022 1.942 30.868", "Si 1.944 5.818 32.242", "Si 1.944 0.031 33.635", "Si 3.885 3.856 34.905", "Si 3.891 5.765 36.301", "Si 5.794 2.459 37.713", "Ti -0.104 6.056 39.027", "Ti 1.945 6.932 41.587", "Ti 1.944 2.304 40.553", "Si 0.006 0.544 40.457", "Si 1.945 4.867 40.167", "In 1.944 0.211 38.506", "Si 0.000 3.543 39.347", "Ti -0.002 1.429 42.903", "Ti 1.945 5.251 44.535", "Ti 0.068 4.474 41.887", "Si 0.020 3.547 44.435", "Si 1.944 0.141 44.091", "Si 1.944 3.114 42.996", "Si 0.024 6.538 43.334", "Ti 3.993 6.056 39.027", "Ti 5.794 6.912 41.615", "Ti 5.794 2.270 40.575", "Si 3.883 0.544 40.458", "Si 5.794 4.792 40.282", "Si 5.794 0.234 38.957", "Si 3.889 3.543 39.347", "Ti 3.891 1.429 42.903", "Ti 5.794 5.254 44.540", "Ti 3.821 4.474 41.887", "Si 3.869 3.547 44.435", "Si 5.794 0.130 44.110", "Si 5.794 3.161 42.980", "Si 3.865 6.538 43.334", "Ti 1.944 2.195 45.556", "Ti 0.018 4.404 46.857", "Ti 0.027 7.446 45.839", "Si 1.944 6.104 46.969", "Si 0.019 1.814 47.285", "Ti 5.794 2.197 45.548", "Ti 3.870 4.404 46.857", "Ti 3.862 7.446 45.839", "Si 5.794 6.110 46.968", "Si 3.869 1.814 47.285", "Ti 1.943 5.146 49.511", "Ti 1.944 0.534 48.502", "Si 0.019 6.521 48.432", "Si 1.944 3.113 48.039", "Ti 0.018 7.388 50.852", "Ti 1.943 3.520 52.437", "Ti 0.019 2.761 49.759", "Si 0.018 1.816 52.369", "Si 1.943 6.098 52.034", "Si 1.943 1.393 50.920", "Si 0.018 4.810 51.255", "Ti 5.793 5.146 49.509", "Ti 5.793 0.535 48.502", "Si 3.868 6.521 48.432", "Si 5.793 3.112 48.038", "Ti 3.868 7.388 50.852", "Ti 5.793 3.520 52.437", "Ti 3.868 2.761 49.759", "Si 3.868 1.816 52.369", "Si 5.793 6.098 52.034", "Si 5.793 1.393 50.920", "Si 3.868 4.810 51.255"]}, "run_times": ["r²SCAN relaxation in our DFT code, 30 runs (160 to 320 atoms): 180 to 1,155 s each on 16 vCPUs (AMD EPYC, Intel Xeon).", "search of the dopant's sites with the learned potential PET-MAD (160 atoms): 405 s on 16 vCPUs (Intel Xeon).", "r²SCAN single point in our DFT code, 32 runs (2 to 320 atoms): 3 to 700 s each on 16 vCPUs (AMD EPYC, Intel Xeon).", "run in our DFT code that needed a larger machine (160 atoms): 527 s on 32 vCPUs (AMD EPYC).", "r²SCAN single point in our DFT code (160 atoms): 459 s on 60 vCPUs (Intel Xeon).", "HSE06 single point in our DFT code, 12 runs (160 atoms): 284 to 616 s each on 32 vCPUs (AMD EPYC).", "r²SCAN band edges of a bulk crystal in our DFT code, 2 runs (2 atoms): 5 s each on 16 vCPUs (AMD EPYC).", "HSE06 band edges of a bulk crystal in our DFT code (2 atoms): 7 s on 16 vCPUs (AMD EPYC)."]}